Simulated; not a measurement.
{"series": "The ions of ZrX2, in the gas", "what_changes": "the ligand X", "about": "These values are gathered from the members' own records, and the series may have further members that aren't given here. A pair of members is compared in the methods that have both. The methods disagree on it if two put it in opposite orders, each by more than any stated margin, and it's otherwise too close to tell if one is within that margin. Signs are counted likewise. A percentage is null where the mean size is within the margin. Agreement between methods doesn't show that they're right.", "quantities": [{"quantity": "the vertical ionisation energy, in eV", "methods_and_checks": ["Single points in PySCF, in a triple-zeta basis with diffuse functions (quadruple zeta for CCSD(T)), on ωB97X-D3(BJ) structures, with a shared spin–orbit shift and, unless the value is vertical, zero-point energy. A member may never have been made. The check that follows covers only the members that are marked as within it. On 24 measured vertical ionisation energies of transition metals' compounds (d⁰ and d¹⁰ halides and oxides, metallocenes and two carbonyls), ωB97M-V is off by a mean of 0.22 eV (2.3%), which passes the limit of 5% that was set beforehand, as do its trends."], "members": [{"member": "ZrCp2 (X = Cp)", "ωB97M-V": 5.26, "PBE0-D3(BJ)": 5.34, "r²SCAN-D4": 5.42, "B2GP-PLYP-D3(BJ)": 5.27}, {"member": "Zr(MeCp)2 (X = MeCp, methylcyclopentadienyl)", "ωB97M-V": 5.09, "PBE0-D3(BJ)": 5.16, "r²SCAN-D4": 5.23, "B2GP-PLYP-D3(BJ)": 5.1}, {"member": "ZrH2 (X = H)", "ωB97M-V": 6.93, "PBE0-D3(BJ)": 7.09, "r²SCAN-D4": 7.21, "B2GP-PLYP-D3(BJ)": 7.02, "CCSD(T)": 7.02}, {"member": "ZrMe2 (X = Me)", "note": "The singlet of ZrMe2 lies too close to its triplet to be sure of its spin.", "ωB97M-V": 6.28, "PBE0-D3(BJ)": 6.37, "r²SCAN-D4": 6.39, "B2GP-PLYP-D3(BJ)": 6.3, "CCSD(T)": 6.34}, {"member": "ZrCl2 (X = Cl)", "note": "It's within the check. The lowest state of ZrCl2⁺ at the neutral's structure differs from the neutral's by more than one electron's orbital, so a spectrum's first strong band may be another's.", "ωB97M-V": 7.42, "PBE0-D3(BJ)": 7.54, "r²SCAN-D4": 7.58, "B2GP-PLYP-D3(BJ)": 7.51, "CCSD(T)": 7.57}, {"member": "ZrBr2 (X = Br)", "note": "It's within the check. The lowest state of ZrBr2⁺ at the neutral's structure differs from the neutral's by more than one electron's orbital, so a spectrum's first strong band may be another's.", "ωB97M-V": 7.39, "PBE0-D3(BJ)": 7.45, "r²SCAN-D4": 7.49, "B2GP-PLYP-D3(BJ)": 7.43, "CCSD(T)": 7.51}, {"member": "ZrI2 (X = I)", "note": "It's within the check.", "ωB97M-V": 7.3, "PBE0-D3(BJ)": 7.31, "r²SCAN-D4": 7.34, "B2GP-PLYP-D3(BJ)": 7.27, "CCSD(T)": 7.34}, {"member": "Zr(NH2)2 (X = NH2, amido)", "note": "The methods disagree on the spin of Zr(NH2)2: the triplet is lower in PBE0-D3(BJ) and r²SCAN-D4, by up to 0.05 eV. The relaxed Zr(NH2)2 is taken as the singlet in every method. The lowest state of Zr(NH2)2⁺ at the neutral's structure differs from the neutral's by more than one electron's orbital, so a spectrum's first strong band may be another's. Its own record has more doubts.", "ωB97M-V": 6.07, "PBE0-D3(BJ)": 6.08, "r²SCAN-D4": 6.1, "B2GP-PLYP-D3(BJ)": 6.09, "CCSD(T)": 6.26}, {"member": "Zr(NMe2)2 (X = NMe2, dimethylamido)", "note": "The methods disagree on the spin of Zr(NMe2)2: the triplet is lower in r²SCAN-D4, by up to 0.03 eV. The relaxed Zr(NMe2)2 is taken as the singlet in every method. In ωB97M-V, Zr(NMe2)2 is a mixture of spins (⟨S²⟩ is 0.52, against 0.00 for a pure singlet), and no energy is corrected for that.", "ωB97M-V": 5.64, "PBE0-D3(BJ)": 5.56, "r²SCAN-D4": 5.54, "B2GP-PLYP-D3(BJ)": 5.6, "CCSD(T)": 5.65}, {"member": "Zr(NEtMe)2 (X = NEtMe, ethylmethylamido)", "note": "The methods disagree on the spin of Zr(NEtMe)2: the triplet is lower in r²SCAN-D4, by up to 0.03 eV. The relaxed Zr(NEtMe)2 is taken as the singlet in every method. In ωB97M-V, Zr(NEtMe)2 is a mixture of spins (⟨S²⟩ is 0.55, against 0.00 for a pure singlet), and no energy is corrected for that.", "ωB97M-V": 5.54, "PBE0-D3(BJ)": 5.46, "r²SCAN-D4": 5.45, "B2GP-PLYP-D3(BJ)": 5.49}, {"member": "Zr(NEt2)2 (X = NEt2, diethylamido)", "note": "The methods disagree on the spin of Zr(NEt2)2: the triplet is lower in r²SCAN-D4, by up to 0.04 eV. The relaxed Zr(NEt2)2 is taken as the singlet in every method. In ωB97M-V, Zr(NEt2)2 is a mixture of spins (⟨S²⟩ is 0.55, against 0.00 for a pure singlet), and no energy is corrected for that.", "ωB97M-V": 5.45, "PBE0-D3(BJ)": 5.36, "r²SCAN-D4": 5.35, "B2GP-PLYP-D3(BJ)": 5.39}, {"member": "Zr(OH)2 (X = OH, hydroxo)", "note": "The methods disagree on the spin of Zr(OH)2: the singlet is lower in ωB97M-V, by up to 0.05 eV. The relaxed Zr(OH)2 is taken as the triplet in every method. The lowest state of Zr(OH)2⁺ at the neutral's structure differs from the neutral's by more than one electron's orbital, so a spectrum's first strong band may be another's.", "ωB97M-V": 6.29, "PBE0-D3(BJ)": 6.47, "r²SCAN-D4": 6.51, "B2GP-PLYP-D3(BJ)": 6.42, "CCSD(T)": 6.5}, {"member": "Zr(OMe)2 (X = OMe, methoxo)", "note": "The methods disagree on the spin of Zr(OMe)2: the triplet is lower in PBE0-D3(BJ) and r²SCAN-D4, by up to 0.05 eV. The relaxed Zr(OMe)2 is taken as the singlet in every method. In ωB97M-V, Zr(OMe)2 is a mixture of spins (⟨S²⟩ is 0.52, against 0.00 for a pure singlet), and no energy is corrected for that.", "ωB97M-V": 5.98, "PBE0-D3(BJ)": 5.9, "r²SCAN-D4": 5.86, "B2GP-PLYP-D3(BJ)": 5.9, "CCSD(T)": 6.04}, {"member": "Zr(OEt)2 (X = OEt, ethoxo)", "note": "The methods disagree on the spin of Zr(OEt)2: the triplet is lower in r²SCAN-D4, by up to 0.03 eV. The relaxed Zr(OEt)2 is taken as the singlet in every method. In ωB97M-V, Zr(OEt)2 is a mixture of spins (⟨S²⟩ is 0.48, against 0.00 for a pure singlet), and no energy is corrected for that.", "ωB97M-V": 5.86, "PBE0-D3(BJ)": 5.76, "r²SCAN-D4": 5.72, "B2GP-PLYP-D3(BJ)": 5.76, "CCSD(T)": 5.91}, {"member": "Zr(OiPr)2 (X = OiPr, isopropoxo)", "note": "The methods disagree on the spin of Zr(OiPr)2: the triplet is lower in r²SCAN-D4, by up to 0.02 eV. The relaxed Zr(OiPr)2 is taken as the singlet in every method. In ωB97M-V, Zr(OiPr)2 is a mixture of spins (⟨S²⟩ is 0.46, against 0.00 for a pure singlet), and no energy is corrected for that.", "ωB97M-V": 5.77, "PBE0-D3(BJ)": 5.67, "r²SCAN-D4": 5.63, "B2GP-PLYP-D3(BJ)": 5.66}, {"member": "Zr(OtBu)2 (X = OtBu, tert-butoxo)", "note": "In ωB97M-V, Zr(OtBu)2 is a mixture of spins (⟨S²⟩ is 0.44, against 0.00 for a pure singlet), and no energy is corrected for that.", "ωB97M-V": 5.72, "PBE0-D3(BJ)": 5.6, "r²SCAN-D4": 5.56, "B2GP-PLYP-D3(BJ)": 5.59}, {"member": "Zr(SH)2 (X = SH, sulfanyl)", "note": "The singlet of Zr(SH)2 lies too close to its triplet to be sure of its spin.", "ωB97M-V": 6.97, "PBE0-D3(BJ)": 7.07, "r²SCAN-D4": 7.09, "B2GP-PLYP-D3(BJ)": 7.04, "CCSD(T)": 7.11}], "agreement": {"margin": 0.05, "all methods": {"on_each_member's_sign": {"agree": 17, "disagree": 0}, "on_each_pair's_order": {"agree": 129, "disagree": 2, "too_close_to_tell": 5}}, "PBE0-D3(BJ) against ωB97M-V": {"on_each_member's_sign": {"agree": 17, "disagree": 0}, "on_each_pair's_order": {"agree": 130, "disagree": 0, "too_close_to_tell": 6}, "mean_difference": 0.0135, "mean_absolute_difference_as_percent_of_the_mean_size": 1.5, "mean_absolute_difference_in_changes_between_members_as_percent_of_their_mean_size": 13.4}, "r²SCAN-D4 against ωB97M-V": {"on_each_member's_sign": {"agree": 17, "disagree": 0}, "on_each_pair's_order": {"agree": 129, "disagree": 1, "too_close_to_tell": 6}, "mean_difference": 0.03, "mean_absolute_difference_as_percent_of_the_mean_size": 2.1, "mean_absolute_difference_in_changes_between_members_as_percent_of_their_mean_size": 18.9}, "B2GP-PLYP-D3(BJ) against ωB97M-V": {"on_each_member's_sign": {"agree": 17, "disagree": 0}, "on_each_pair's_order": {"agree": 131, "disagree": 0, "too_close_to_tell": 5}, "mean_difference": -0.00706, "mean_absolute_difference_as_percent_of_the_mean_size": 1.0, "mean_absolute_difference_in_changes_between_members_as_percent_of_their_mean_size": 10.3}, "CCSD(T) against ωB97M-V": {"on_each_member's_sign": {"agree": 11, "disagree": 0}, "on_each_pair's_order": {"agree": 52, "disagree": 0, "too_close_to_tell": 3}, "mean_difference": 0.102, "mean_absolute_difference_as_percent_of_the_mean_size": 1.6, "mean_absolute_difference_in_changes_between_members_as_percent_of_their_mean_size": 9.9}}}, {"quantity": "the adiabatic ionisation energy, in eV", "methods_and_checks": ["Single points in PySCF, in a triple-zeta basis with diffuse functions (quadruple zeta for CCSD(T)), on ωB97X-D3(BJ) structures, with a shared spin–orbit shift and, unless the value is vertical, zero-point energy. A member may never have been made. Each ion has the lowest form that any start reached. Other isomers weren't searched for, and may lie lower. The check that follows covers only the members that are marked as within it. On 23 measured adiabatic ionisation energies of transition metals' compounds (small oxides, carbonyls, Cp compounds and three monofluorides), ωB97M-V is off by a mean of 0.22 eV (2.9%), which passes the limit of 5% that was set beforehand, as do its trends."], "members": [{"member": "ZrCp2 (X = Cp)", "ωB97M-V": 5.2, "PBE0-D3(BJ)": 5.25, "r²SCAN-D4": 5.32, "B2GP-PLYP-D3(BJ)": 5.19}, {"member": "Zr(MeCp)2 (X = MeCp, methylcyclopentadienyl)", "ωB97M-V": 5.01, "PBE0-D3(BJ)": 5.03, "r²SCAN-D4": 5.1, "B2GP-PLYP-D3(BJ)": 4.99}, {"member": "ZrH2 (X = H)", "ωB97M-V": 6.87, "PBE0-D3(BJ)": 7.03, "r²SCAN-D4": 7.15, "B2GP-PLYP-D3(BJ)": 6.96, "CCSD(T)": 6.97}, {"member": "ZrMe2 (X = Me)", "note": "The singlet of ZrMe2 lies too close to its triplet to be sure of its spin.", "ωB97M-V": 6.12, "PBE0-D3(BJ)": 6.19, "r²SCAN-D4": 6.22, "B2GP-PLYP-D3(BJ)": 6.12, "CCSD(T)": 6.17}, {"member": "ZrCl2 (X = Cl)", "ωB97M-V": 7.2, "PBE0-D3(BJ)": 7.22, "r²SCAN-D4": 7.2, "B2GP-PLYP-D3(BJ)": 7.23, "CCSD(T)": 7.26}, {"member": "ZrBr2 (X = Br)", "ωB97M-V": 7.15, "PBE0-D3(BJ)": 7.12, "r²SCAN-D4": 7.1, "B2GP-PLYP-D3(BJ)": 7.12, "CCSD(T)": 7.18}, {"member": "ZrI2 (X = I)", "ωB97M-V": 7.07, "PBE0-D3(BJ)": 6.98, "r²SCAN-D4": 6.96, "B2GP-PLYP-D3(BJ)": 6.93, "CCSD(T)": 7.01}, {"member": "Zr(NH2)2 (X = NH2, amido)", "note": "The methods disagree on the spin of Zr(NH2)2: the triplet is lower in PBE0-D3(BJ) and r²SCAN-D4, by up to 0.05 eV. The relaxed Zr(NH2)2 is taken as the singlet in every method. In ωB97M-V, Zr(NH2)2 is a mixture of spins (⟨S²⟩ is 0.58, against 0.00 for a pure singlet), and no energy is corrected for that.", "ωB97M-V": 5.98, "PBE0-D3(BJ)": 5.92, "r²SCAN-D4": 5.92, "B2GP-PLYP-D3(BJ)": 5.92, "CCSD(T)": 6.04}, {"member": "Zr(NMe2)2 (X = NMe2, dimethylamido)", "note": "The methods disagree on the spin of Zr(NMe2)2: the triplet is lower in r²SCAN-D4, by up to 0.03 eV. The relaxed Zr(NMe2)2 is taken as the singlet in every method. In ωB97M-V, Zr(NMe2)2 is a mixture of spins (⟨S²⟩ is 0.52, against 0.00 for a pure singlet), and no energy is corrected for that.", "ωB97M-V": 5.49, "PBE0-D3(BJ)": 5.41, "r²SCAN-D4": 5.42, "B2GP-PLYP-D3(BJ)": 5.33, "CCSD(T)": 5.48}, {"member": "Zr(NEtMe)2 (X = NEtMe, ethylmethylamido)", "note": "Zr(NEtMe)2⁺ has 2 new Zr–C contacts at a bonding distance (2.63 Å). So this value isn't comparable with an intact ion's. The methods disagree on the spin of Zr(NEtMe)2: the triplet is lower in r²SCAN-D4, by up to 0.03 eV. The relaxed Zr(NEtMe)2 is taken as the singlet in every method. In ωB97M-V, Zr(NEtMe)2 is a mixture of spins (⟨S²⟩ is 0.55, against 0.00 for a pure singlet), and no energy is corrected for that.", "ωB97M-V": 5.06, "PBE0-D3(BJ)": 4.99, "r²SCAN-D4": 5.01, "B2GP-PLYP-D3(BJ)": 4.94}, {"member": "Zr(NEt2)2 (X = NEt2, diethylamido)", "note": "Zr(NEt2)2⁺ has 2 new Zr–C contacts at a bonding distance (2.63 Å). So this value isn't comparable with an intact ion's. The methods disagree on the spin of Zr(NEt2)2: the triplet is lower in r²SCAN-D4, by up to 0.04 eV. The relaxed Zr(NEt2)2 is taken as the singlet in every method. In ωB97M-V, Zr(NEt2)2 is a mixture of spins (⟨S²⟩ is 0.55, against 0.00 for a pure singlet), and no energy is corrected for that.", "ωB97M-V": 5.01, "PBE0-D3(BJ)": 4.94, "r²SCAN-D4": 4.95, "B2GP-PLYP-D3(BJ)": 4.88}, {"member": "Zr(OH)2 (X = OH, hydroxo)", "note": "The methods disagree on the spin of Zr(OH)2: the singlet is lower in ωB97M-V, by up to 0.05 eV. The relaxed Zr(OH)2 is taken as the triplet in every method.", "ωB97M-V": 6.05, "PBE0-D3(BJ)": 6.12, "r²SCAN-D4": 6.11, "B2GP-PLYP-D3(BJ)": 6.12, "CCSD(T)": 6.15}, {"member": "Zr(OMe)2 (X = OMe, methoxo)", "note": "The methods disagree on the spin of Zr(OMe)2: the triplet is lower in PBE0-D3(BJ) and r²SCAN-D4, by up to 0.05 eV. The relaxed Zr(OMe)2 is taken as the singlet in every method. In ωB97M-V, Zr(OMe)2 is a mixture of spins (⟨S²⟩ is 0.52, against 0.00 for a pure singlet), and no energy is corrected for that.", "ωB97M-V": 5.78, "PBE0-D3(BJ)": 5.68, "r²SCAN-D4": 5.64, "B2GP-PLYP-D3(BJ)": 5.66, "CCSD(T)": 5.81}, {"member": "Zr(OEt)2 (X = OEt, ethoxo)", "note": "The methods disagree on the spin of Zr(OEt)2: the triplet is lower in r²SCAN-D4, by up to 0.03 eV. The relaxed Zr(OEt)2 is taken as the singlet in every method. In ωB97M-V, Zr(OEt)2 is a mixture of spins (⟨S²⟩ is 0.48, against 0.00 for a pure singlet), and no energy is corrected for that.", "ωB97M-V": 5.67, "PBE0-D3(BJ)": 5.56, "r²SCAN-D4": 5.53, "B2GP-PLYP-D3(BJ)": 5.54, "CCSD(T)": 5.71}, {"member": "Zr(OiPr)2 (X = OiPr, isopropoxo)", "note": "The methods disagree on the spin of Zr(OiPr)2: the triplet is lower in r²SCAN-D4, by up to 0.02 eV. The relaxed Zr(OiPr)2 is taken as the singlet in every method. In ωB97M-V, Zr(OiPr)2 is a mixture of spins (⟨S²⟩ is 0.46, against 0.00 for a pure singlet), and no energy is corrected for that.", "ωB97M-V": 5.59, "PBE0-D3(BJ)": 5.46, "r²SCAN-D4": 5.43, "B2GP-PLYP-D3(BJ)": 5.44}, {"member": "Zr(OtBu)2 (X = OtBu, tert-butoxo)", "note": "In ωB97M-V, Zr(OtBu)2 is a mixture of spins (⟨S²⟩ is 0.44, against 0.00 for a pure singlet), and no energy is corrected for that.", "ωB97M-V": 5.53, "PBE0-D3(BJ)": 5.4, "r²SCAN-D4": 5.37, "B2GP-PLYP-D3(BJ)": 5.37}, {"member": "Zr(SH)2 (X = SH, sulfanyl)", "note": "The singlet of Zr(SH)2 lies too close to its triplet to be sure of its spin.", "ωB97M-V": 6.79, "PBE0-D3(BJ)": 6.8, "r²SCAN-D4": 6.79, "B2GP-PLYP-D3(BJ)": 6.75, "CCSD(T)": 6.8}], "agreement": {"margin": 0.05, "all methods": {"on_each_member's_sign": {"agree": 17, "disagree": 0}, "on_each_pair's_order": {"agree": 125, "disagree": 1, "too_close_to_tell": 10}}, "PBE0-D3(BJ) against ωB97M-V": {"on_each_member's_sign": {"agree": 17, "disagree": 0}, "on_each_pair's_order": {"agree": 129, "disagree": 0, "too_close_to_tell": 7}, "mean_difference": -0.0276, "mean_absolute_difference_as_percent_of_the_mean_size": 1.3, "mean_absolute_difference_in_changes_between_members_as_percent_of_their_mean_size": 10.6}, "r²SCAN-D4 against ωB97M-V": {"on_each_member's_sign": {"agree": 17, "disagree": 0}, "on_each_pair's_order": {"agree": 126, "disagree": 1, "too_close_to_tell": 9}, "mean_difference": -0.0206, "mean_absolute_difference_as_percent_of_the_mean_size": 1.6, "mean_absolute_difference_in_changes_between_members_as_percent_of_their_mean_size": 14.9}, "B2GP-PLYP-D3(BJ) against ωB97M-V": {"on_each_member's_sign": {"agree": 17, "disagree": 0}, "on_each_pair's_order": {"agree": 129, "disagree": 0, "too_close_to_tell": 7}, "mean_difference": -0.0635, "mean_absolute_difference_as_percent_of_the_mean_size": 1.4, "mean_absolute_difference_in_changes_between_members_as_percent_of_their_mean_size": 10.6}, "CCSD(T) against ωB97M-V": {"on_each_member's_sign": {"agree": 11, "disagree": 0}, "on_each_pair's_order": {"agree": 52, "disagree": 0, "too_close_to_tell": 3}, "mean_difference": 0.0373, "mean_absolute_difference_as_percent_of_the_mean_size": 0.8, "mean_absolute_difference_in_changes_between_members_as_percent_of_their_mean_size": 7.0}}}, {"quantity": "the adiabatic electron affinity, in eV", "methods_and_checks": ["Single points in PySCF, in a triple-zeta basis with diffuse functions (quadruple zeta for CCSD(T)), on ωB97X-D3(BJ) structures, with a shared spin–orbit shift and, unless the value is vertical, zero-point energy. A member may never have been made. Each ion has the lowest form that any start reached. Other isomers weren't searched for, and may lie lower. The check that follows covers only the members that are marked as within it. On 36 measured adiabatic electron affinities of transition metals' compounds (mostly oxides and carbonyls, with only two halides), ωB97M-V is off by a mean of 0.20 eV (9.8%), which passes the limit of 12% that was set beforehand, as do its trends."], "members": [{"member": "ZrCp2 (X = Cp)", "ωB97M-V": 0.27, "PBE0-D3(BJ)": 0.43, "r²SCAN-D4": 0.52, "B2GP-PLYP-D3(BJ)": 0.37}, {"member": "Zr(MeCp)2 (X = MeCp, methylcyclopentadienyl)", "ωB97M-V": 0.25, "PBE0-D3(BJ)": 0.42, "r²SCAN-D4": 0.51, "B2GP-PLYP-D3(BJ)": 0.36}, {"member": "ZrH2 (X = H)", "note": "It's within the check. In the reference determinant of B2GP-PLYP-D3(BJ), ZrH2⁻ is a mixture of spins (⟨S²⟩ is 1.32, against 0.75 for a pure doublet), which makes B2GP-PLYP-D3(BJ) less sure.", "ωB97M-V": 0.7, "PBE0-D3(BJ)": 0.61, "r²SCAN-D4": 0.63, "B2GP-PLYP-D3(BJ)": 0.58, "CCSD(T)": 0.86}, {"member": "ZrMe2 (X = Me)", "note": "The singlet of ZrMe2 lies too close to its triplet to be sure of its spin. In the reference determinant of B2GP-PLYP-D3(BJ), ZrMe2⁻ is a mixture of spins (⟨S²⟩ is 1.11, against 0.75 for a pure doublet), which makes B2GP-PLYP-D3(BJ) less sure.", "ωB97M-V": 0.72, "PBE0-D3(BJ)": 0.56, "r²SCAN-D4": 0.56, "B2GP-PLYP-D3(BJ)": 0.62, "CCSD(T)": 0.89}, {"member": "ZrCl2 (X = Cl)", "ωB97M-V": 1.56, "PBE0-D3(BJ)": 1.27, "r²SCAN-D4": 1.33, "B2GP-PLYP-D3(BJ)": 1.47, "CCSD(T)": 1.58}, {"member": "ZrBr2 (X = Br)", "note": "The methods disagree on the spin of ZrBr2⁻: the quartet is lower in PBE0-D3(BJ) and r²SCAN-D4, by up to 0.22 eV. The relaxed ZrBr2⁻ is taken as the doublet in every method. In r²SCAN-D4 the vertical affinity is above the adiabatic one, by up to 0.10 eV in electronic energy, which a method's own lowest structures and states couldn't give. These are single points on ωB97X-D3(BJ)'s, so at least one of the two values is poor there.", "ωB97M-V": 1.64, "PBE0-D3(BJ)": 1.34, "r²SCAN-D4": 1.19, "B2GP-PLYP-D3(BJ)": 1.53, "CCSD(T)": 1.66}, {"member": "ZrI2 (X = I)", "note": "The methods disagree on the spin of ZrI2⁻: the quartet is lower in PBE0-D3(BJ) and r²SCAN-D4, by up to 0.13 eV. The relaxed ZrI2⁻ is taken as the doublet in every method.", "ωB97M-V": 1.75, "PBE0-D3(BJ)": 1.49, "r²SCAN-D4": 1.51, "B2GP-PLYP-D3(BJ)": 1.59, "CCSD(T)": 1.72}, {"member": "Zr(NH2)2 (X = NH2, amido)", "note": "The methods disagree on the spin of Zr(NH2)2: the triplet is lower in PBE0-D3(BJ) and r²SCAN-D4, by up to 0.05 eV. The relaxed Zr(NH2)2 is taken as the singlet in every method. In ωB97M-V, Zr(NH2)2 is a mixture of spins (⟨S²⟩ is 0.58, against 0.00 for a pure singlet), and no energy is corrected for that. Its own record has more doubts.", "ωB97M-V": 0.49, "PBE0-D3(BJ)": 0.45, "r²SCAN-D4": 0.4, "B2GP-PLYP-D3(BJ)": 0.51, "CCSD(T)": 0.62}, {"member": "Zr(NMe2)2 (X = NMe2, dimethylamido)", "note": "The methods disagree on the spin of Zr(NMe2)2: the triplet is lower in r²SCAN-D4, by up to 0.03 eV. The relaxed Zr(NMe2)2 is taken as the singlet in every method. In ωB97M-V, Zr(NMe2)2 is a mixture of spins (⟨S²⟩ is 0.52, against 0.00 for a pure singlet), and no energy is corrected for that. Its own record has more doubts.", "ωB97M-V": 0.36, "PBE0-D3(BJ)": 0.32, "r²SCAN-D4": 0.31, "B2GP-PLYP-D3(BJ)": 0.32, "CCSD(T)": 0.45}, {"member": "Zr(NEtMe)2 (X = NEtMe, ethylmethylamido)", "note": "The methods disagree on the spin of Zr(NEtMe)2: the triplet is lower in r²SCAN-D4, by up to 0.03 eV. The relaxed Zr(NEtMe)2 is taken as the singlet in every method. In ωB97M-V, Zr(NEtMe)2 is a mixture of spins (⟨S²⟩ is 0.55, against 0.00 for a pure singlet), and no energy is corrected for that. Its own record has more doubts.", "ωB97M-V": 0.36, "PBE0-D3(BJ)": 0.33, "r²SCAN-D4": 0.34, "B2GP-PLYP-D3(BJ)": 0.3}, {"member": "Zr(NEt2)2 (X = NEt2, diethylamido)", "note": "The methods disagree on the spin of Zr(NEt2)2: the triplet is lower in r²SCAN-D4, by up to 0.04 eV. The relaxed Zr(NEt2)2 is taken as the singlet in every method. In ωB97M-V, Zr(NEt2)2 is a mixture of spins (⟨S²⟩ is 0.55, against 0.00 for a pure singlet), and no energy is corrected for that. Its own record has more doubts.", "ωB97M-V": 0.35, "PBE0-D3(BJ)": 0.33, "r²SCAN-D4": 0.35, "B2GP-PLYP-D3(BJ)": 0.28}, {"member": "Zr(OH)2 (X = OH, hydroxo)", "note": "The methods disagree on the spin of Zr(OH)2: the singlet is lower in ωB97M-V, by up to 0.05 eV. The relaxed Zr(OH)2 is taken as the triplet in every method.", "ωB97M-V": 0.65, "PBE0-D3(BJ)": 0.45, "r²SCAN-D4": 0.41, "B2GP-PLYP-D3(BJ)": 0.59, "CCSD(T)": 0.73}, {"member": "Zr(OMe)2 (X = OMe, methoxo)", "note": "The methods disagree on the spin of Zr(OMe)2: the triplet is lower in PBE0-D3(BJ) and r²SCAN-D4, by up to 0.05 eV. The relaxed Zr(OMe)2 is taken as the singlet in every method. In ωB97M-V, Zr(OMe)2 is a mixture of spins (⟨S²⟩ is 0.52, against 0.00 for a pure singlet), and no energy is corrected for that.", "ωB97M-V": 0.63, "PBE0-D3(BJ)": 0.57, "r²SCAN-D4": 0.54, "B2GP-PLYP-D3(BJ)": 0.65, "CCSD(T)": 0.69}, {"member": "Zr(OEt)2 (X = OEt, ethoxo)", "note": "The methods disagree on the spin of Zr(OEt)2: the triplet is lower in r²SCAN-D4, by up to 0.03 eV. The relaxed Zr(OEt)2 is taken as the singlet in every method. In ωB97M-V, Zr(OEt)2 is a mixture of spins (⟨S²⟩ is 0.48, against 0.00 for a pure singlet), and no energy is corrected for that.", "ωB97M-V": 0.63, "PBE0-D3(BJ)": 0.55, "r²SCAN-D4": 0.54, "B2GP-PLYP-D3(BJ)": 0.64, "CCSD(T)": 0.68}, {"member": "Zr(OiPr)2 (X = OiPr, isopropoxo)", "note": "The methods disagree on the spin of Zr(OiPr)2: the triplet is lower in r²SCAN-D4, by up to 0.02 eV. The relaxed Zr(OiPr)2 is taken as the singlet in every method. In ωB97M-V, Zr(OiPr)2 is a mixture of spins (⟨S²⟩ is 0.46, against 0.00 for a pure singlet), and no energy is corrected for that.", "ωB97M-V": 0.65, "PBE0-D3(BJ)": 0.56, "r²SCAN-D4": 0.55, "B2GP-PLYP-D3(BJ)": 0.65}, {"member": "Zr(OtBu)2 (X = OtBu, tert-butoxo)", "note": "In ωB97M-V, Zr(OtBu)2 is a mixture of spins (⟨S²⟩ is 0.44, against 0.00 for a pure singlet), and no energy is corrected for that.", "ωB97M-V": 0.68, "PBE0-D3(BJ)": 0.57, "r²SCAN-D4": 0.54, "B2GP-PLYP-D3(BJ)": 0.67}, {"member": "Zr(SH)2 (X = SH, sulfanyl)", "note": "The singlet of Zr(SH)2 lies too close to its triplet to be sure of its spin.", "ωB97M-V": 1.51, "PBE0-D3(BJ)": 1.26, "r²SCAN-D4": 1.23, "B2GP-PLYP-D3(BJ)": 1.43, "CCSD(T)": 1.57}], "agreement": {"margin": 0.05, "all methods": {"on_each_member's_sign": {"agree": 17, "disagree": 0}, "on_each_pair's_order": {"agree": 86, "disagree": 15, "too_close_to_tell": 35}}, "PBE0-D3(BJ) against ωB97M-V": {"on_each_member's_sign": {"agree": 17, "disagree": 0}, "on_each_pair's_order": {"agree": 101, "disagree": 6, "too_close_to_tell": 29}, "mean_difference": -0.0994, "mean_absolute_difference_as_percent_of_the_mean_size": 17.8, "mean_absolute_difference_in_changes_between_members_as_percent_of_their_mean_size": 28.7}, "r²SCAN-D4 against ωB97M-V": {"on_each_member's_sign": {"agree": 17, "disagree": 0}, "on_each_pair's_order": {"agree": 89, "disagree": 11, "too_close_to_tell": 36}, "mean_difference": -0.102, "mean_absolute_difference_as_percent_of_the_mean_size": 20.9, "mean_absolute_difference_in_changes_between_members_as_percent_of_their_mean_size": 35.4}, "B2GP-PLYP-D3(BJ) against ωB97M-V": {"on_each_member's_sign": {"agree": 17, "disagree": 0}, "on_each_pair's_order": {"agree": 104, "disagree": 6, "too_close_to_tell": 26}, "mean_difference": -0.0376, "mean_absolute_difference_as_percent_of_the_mean_size": 8.8, "mean_absolute_difference_in_changes_between_members_as_percent_of_their_mean_size": 15.9}, "CCSD(T) against ωB97M-V": {"on_each_member's_sign": {"agree": 11, "disagree": 0}, "on_each_pair's_order": {"agree": 49, "disagree": 0, "too_close_to_tell": 6}, "mean_difference": 0.0736, "mean_absolute_difference_as_percent_of_the_mean_size": 8.2, "mean_absolute_difference_in_changes_between_members_as_percent_of_their_mean_size": 12.3}}}, {"quantity": "the peak of the total cross section for ionisation by electrons, in Å²", "methods_and_checks": ["The binary-encounter-Bethe (BEB) model, on PySCF's Hartree–Fock orbitals with its threshold moved to DFT's ionisation energy, or on G₀W₀'s levels from ωB97X-D3(BJ). Both have core potentials beyond Ne. On 1 measured peak cross section of a transition metal's compound, BEB on Hartree–Fock's levels is off by 0.30 Å² (2.0%), but that is too few to judge."], "members": [{"member": "ZrCp2 (X = Cp)", "BEB on Hartree–Fock's levels": 27.9, "BEB on G₀W₀'s levels": 32.0}, {"member": "Zr(MeCp)2 (X = MeCp, methylcyclopentadienyl)", "BEB on Hartree–Fock's levels": 33.2, "BEB on G₀W₀'s levels": 38.2}, {"member": "ZrH2 (X = H)", "BEB on Hartree–Fock's levels": 7.0, "BEB on G₀W₀'s levels": 7.71}, {"member": "ZrMe2 (X = Me)", "note": "The singlet of ZrMe2 lies too close to its triplet to be sure of its spin.", "BEB on Hartree–Fock's levels": 12.6, "BEB on G₀W₀'s levels": 13.8}, {"member": "ZrCl2 (X = Cl)", "BEB on Hartree–Fock's levels": 11.1, "BEB on G₀W₀'s levels": 12.5}, {"member": "ZrBr2 (X = Br)", "BEB on Hartree–Fock's levels": 12.9, "BEB on G₀W₀'s levels": 14.3}, {"member": "ZrI2 (X = I)", "BEB on Hartree–Fock's levels": 15.6, "BEB on G₀W₀'s levels": 17.1}, {"member": "Zr(NH2)2 (X = NH2, amido)", "note": "The methods disagree on the spin of Zr(NH2)2: the triplet is lower in PBE0-D3(BJ) and r²SCAN-D4, by up to 0.05 eV. The relaxed Zr(NH2)2 is taken as the singlet in every method. In ωB97M-V, Zr(NH2)2 is a mixture of spins (⟨S²⟩ is 0.58, against 0.00 for a pure singlet), and no energy is corrected for that.", "BEB on Hartree–Fock's levels": 11.2, "BEB on G₀W₀'s levels": 12.6}, {"member": "Zr(NMe2)2 (X = NMe2, dimethylamido)", "note": "The methods disagree on the spin of Zr(NMe2)2: the triplet is lower in r²SCAN-D4, by up to 0.03 eV. The relaxed Zr(NMe2)2 is taken as the singlet in every method. In ωB97M-V, Zr(NMe2)2 is a mixture of spins (⟨S²⟩ is 0.52, against 0.00 for a pure singlet), and no energy is corrected for that.", "BEB on Hartree–Fock's levels": 21.1, "BEB on G₀W₀'s levels": 24.6}, {"member": "Zr(NEtMe)2 (X = NEtMe, ethylmethylamido)", "note": "The methods disagree on the spin of Zr(NEtMe)2: the triplet is lower in r²SCAN-D4, by up to 0.03 eV. The relaxed Zr(NEtMe)2 is taken as the singlet in every method. In ωB97M-V, Zr(NEtMe)2 is a mixture of spins (⟨S²⟩ is 0.55, against 0.00 for a pure singlet), and no energy is corrected for that.", "BEB on Hartree–Fock's levels": 26.2, "BEB on G₀W₀'s levels": 30.4}, {"member": "Zr(NEt2)2 (X = NEt2, diethylamido)", "note": "The methods disagree on the spin of Zr(NEt2)2: the triplet is lower in r²SCAN-D4, by up to 0.04 eV. The relaxed Zr(NEt2)2 is taken as the singlet in every method. In ωB97M-V, Zr(NEt2)2 is a mixture of spins (⟨S²⟩ is 0.55, against 0.00 for a pure singlet), and no energy is corrected for that.", "BEB on Hartree–Fock's levels": 31.2, "BEB on G₀W₀'s levels": 36.3}, {"member": "Zr(OH)2 (X = OH, hydroxo)", "note": "The methods disagree on the spin of Zr(OH)2: the singlet is lower in ωB97M-V, by up to 0.05 eV. The relaxed Zr(OH)2 is taken as the triplet in every method.", "BEB on Hartree–Fock's levels": 8.77, "BEB on G₀W₀'s levels": 10.3}, {"member": "Zr(OMe)2 (X = OMe, methoxo)", "note": "The methods disagree on the spin of Zr(OMe)2: the triplet is lower in PBE0-D3(BJ) and r²SCAN-D4, by up to 0.05 eV. The relaxed Zr(OMe)2 is taken as the singlet in every method. In ωB97M-V, Zr(OMe)2 is a mixture of spins (⟨S²⟩ is 0.52, against 0.00 for a pure singlet), and no energy is corrected for that.", "BEB on Hartree–Fock's levels": 14.2, "BEB on G₀W₀'s levels": 16.0}, {"member": "Zr(OEt)2 (X = OEt, ethoxo)", "note": "The methods disagree on the spin of Zr(OEt)2: the triplet is lower in r²SCAN-D4, by up to 0.03 eV. The relaxed Zr(OEt)2 is taken as the singlet in every method. In ωB97M-V, Zr(OEt)2 is a mixture of spins (⟨S²⟩ is 0.48, against 0.00 for a pure singlet), and no energy is corrected for that.", "BEB on Hartree–Fock's levels": 19.1, "BEB on G₀W₀'s levels": 21.6}, {"member": "Zr(OiPr)2 (X = OiPr, isopropoxo)", "note": "The methods disagree on the spin of Zr(OiPr)2: the triplet is lower in r²SCAN-D4, by up to 0.02 eV. The relaxed Zr(OiPr)2 is taken as the singlet in every method. In ωB97M-V, Zr(OiPr)2 is a mixture of spins (⟨S²⟩ is 0.46, against 0.00 for a pure singlet), and no energy is corrected for that.", "BEB on Hartree–Fock's levels": 24.0, "BEB on G₀W₀'s levels": 27.3}, {"member": "Zr(OtBu)2 (X = OtBu, tert-butoxo)", "note": "In ωB97M-V, Zr(OtBu)2 is a mixture of spins (⟨S²⟩ is 0.44, against 0.00 for a pure singlet), and no energy is corrected for that.", "BEB on Hartree–Fock's levels": 29.0, "BEB on G₀W₀'s levels": 33.1}, {"member": "Zr(SH)2 (X = SH, sulfanyl)", "note": "The singlet of Zr(SH)2 lies too close to its triplet to be sure of its spin.", "BEB on Hartree–Fock's levels": 13.5, "BEB on G₀W₀'s levels": 15.0}], "agreement": {"BEB on G₀W₀'s levels against BEB on Hartree–Fock's levels": {"on_each_member's_sign": {"agree": 17, "disagree": 0}, "on_each_pair's_order": {"agree": 136, "disagree": 0}, "mean_difference": 2.6, "mean_absolute_difference_as_percent_of_the_mean_size": 13.9, "mean_absolute_difference_in_changes_between_members_as_percent_of_their_mean_size": 17.0}}}, {"quantity": "the mean static electronic polarisability, in Å³", "methods_and_checks": ["ωB97M-V without its VV10 term, in PySCF, with all electrons in x2c-TZVPPall and diffuse functions. The polarisability is the electronic part alone, from the dipole in small static fields. The check that follows covers only the members that are marked as within it. On 16 measured polarisabilities (of hydrides, halides, three metallocenes and OsO4), ωB97M-V is off by a mean of 0.31 Å³ (3.6%), which passes the limit of 6% that was set beforehand, as do its trends."], "members": [{"member": "ZrCp2 (X = Cp)", "ωB97M-V": 23.1}, {"member": "Zr(MeCp)2 (X = MeCp, methylcyclopentadienyl)", "ωB97M-V": 26.9}, {"member": "ZrH2 (X = H)", "ωB97M-V": 12.6}, {"member": "ZrMe2 (X = Me)", "note": "The singlet of ZrMe2 lies too close to its triplet to be sure of its spin.", "ωB97M-V": 16.7}, {"member": "ZrCl2 (X = Cl)", "ωB97M-V": 13.9}, {"member": "ZrBr2 (X = Br)", "ωB97M-V": 15.8}, {"member": "ZrI2 (X = I)", "ωB97M-V": 19.2}, {"member": "Zr(NH2)2 (X = NH2, amido)", "note": "The methods disagree on the spin of Zr(NH2)2: the triplet is lower in PBE0-D3(BJ) and r²SCAN-D4, by up to 0.05 eV. The relaxed Zr(NH2)2 is taken as the singlet in every method. In ωB97M-V, Zr(NH2)2 is a mixture of spins (⟨S²⟩ is 0.58, against 0.00 for a pure singlet), and no energy is corrected for that.", "ωB97M-V": 15.6}, {"member": "Zr(NMe2)2 (X = NMe2, dimethylamido)", "note": "The methods disagree on the spin of Zr(NMe2)2: the triplet is lower in r²SCAN-D4, by up to 0.03 eV. The relaxed Zr(NMe2)2 is taken as the singlet in every method. In ωB97M-V, Zr(NMe2)2 is a mixture of spins (⟨S²⟩ is 0.52, against 0.00 for a pure singlet), and no energy is corrected for that.", "ωB97M-V": 23.5}, {"member": "Zr(NEtMe)2 (X = NEtMe, ethylmethylamido)", "note": "The methods disagree on the spin of Zr(NEtMe)2: the triplet is lower in r²SCAN-D4, by up to 0.03 eV. The relaxed Zr(NEtMe)2 is taken as the singlet in every method. In ωB97M-V, Zr(NEtMe)2 is a mixture of spins (⟨S²⟩ is 0.55, against 0.00 for a pure singlet), and no energy is corrected for that.", "ωB97M-V": 26.6}, {"member": "Zr(NEt2)2 (X = NEt2, diethylamido)", "note": "The methods disagree on the spin of Zr(NEt2)2: the triplet is lower in r²SCAN-D4, by up to 0.04 eV. The relaxed Zr(NEt2)2 is taken as the singlet in every method. In ωB97M-V, Zr(NEt2)2 is a mixture of spins (⟨S²⟩ is 0.55, against 0.00 for a pure singlet), and no energy is corrected for that.", "ωB97M-V": 30.0}, {"member": "Zr(OH)2 (X = OH, hydroxo)", "note": "The methods disagree on the spin of Zr(OH)2: the singlet is lower in ωB97M-V, by up to 0.05 eV. The relaxed Zr(OH)2 is taken as the triplet in every method.", "ωB97M-V": 13.6}, {"member": "Zr(OMe)2 (X = OMe, methoxo)", "note": "The methods disagree on the spin of Zr(OMe)2: the triplet is lower in PBE0-D3(BJ) and r²SCAN-D4, by up to 0.05 eV. The relaxed Zr(OMe)2 is taken as the singlet in every method. In ωB97M-V, Zr(OMe)2 is a mixture of spins (⟨S²⟩ is 0.52, against 0.00 for a pure singlet), and no energy is corrected for that.", "ωB97M-V": 18.2}, {"member": "Zr(OEt)2 (X = OEt, ethoxo)", "note": "The methods disagree on the spin of Zr(OEt)2: the triplet is lower in r²SCAN-D4, by up to 0.03 eV. The relaxed Zr(OEt)2 is taken as the singlet in every method. In ωB97M-V, Zr(OEt)2 is a mixture of spins (⟨S²⟩ is 0.48, against 0.00 for a pure singlet), and no energy is corrected for that.", "ωB97M-V": 22.0}, {"member": "Zr(OiPr)2 (X = OiPr, isopropoxo)", "note": "The methods disagree on the spin of Zr(OiPr)2: the triplet is lower in r²SCAN-D4, by up to 0.02 eV. The relaxed Zr(OiPr)2 is taken as the singlet in every method. In ωB97M-V, Zr(OiPr)2 is a mixture of spins (⟨S²⟩ is 0.46, against 0.00 for a pure singlet), and no energy is corrected for that.", "ωB97M-V": 25.6}, {"member": "Zr(OtBu)2 (X = OtBu, tert-butoxo)", "note": "In ωB97M-V, Zr(OtBu)2 is a mixture of spins (⟨S²⟩ is 0.44, against 0.00 for a pure singlet), and no energy is corrected for that.", "ωB97M-V": 29.1}, {"member": "Zr(SH)2 (X = SH, sulfanyl)", "note": "The singlet of Zr(SH)2 lies too close to its triplet to be sure of its spin.", "ωB97M-V": 17.5}]}]}